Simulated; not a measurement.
{"formula": "InGaS3", "space_group": "Cmc2_1", "property": "one free layer's structure and bands, and the energy to peel it off the crystal", "method": {"name": "r²SCAN+rVV10, with HSE06 for the gap that is marked so", "program": "dft", "known_error": "In our tests its exfoliation energies lay within the wide scatter of measurements for three crystals and 35% under the one measurement for a fourth, the gaps of 11 monolayers were on average a fifth narrower than tunnelling spectra give on a substrate (which itself narrows them), and the ionisation energies of three dichalcogenides were within 0.15 eV of the usual values on a substrate, so that with the narrow gaps their affinities came out 0.4 to 0.6 eV too large, while wide-gap BN's ionisation energy was 1.5 eV too small. Those tests were all without HSE06."}, "notes": ["X lies along the layer's a, and Y along its b.", "The layer's values leave out spin–orbit coupling.", "The shortest contact between the crystal's layers is S–S.", "The layer was relaxed with about 14 Å of vacuum between its images, keeping its symmetry, and wasn't tested for distortions or unstable vibrations. Its cell is converged to about 0.3% by its stress, with any steps made between relaxations in fixed cells.", "The space group and the ground state are the bulk crystal's, as are the sizes of the errors in the later notes, though their warnings about the method hold for the layer too.", "The remaining notes are on the crystal's structure and ground state.", "The gap in r²SCAN+rVV10 is typically 20 to 30% too narrow, by our tests."], "caution": "Some of these results are doubtful; see the notes after them.", "structure": {"free_layer": {"layer_group_in_its_standard_setting": "pm2_1n", "cell": {"a": 3.752, "b": 6.168, "gamma": 90.0}, "columns": ["element", "x", "y", "height_Å"], "atoms": [["In", 0.5, 0.5276, -1.611], ["In", 0.0, 0.0276, 1.611], ["Ga", 0.0, 0.9725, -2.587], ["Ga", 0.5, 0.4725, 2.587], ["S", 0.5, 0.823, -3.56], ["S", 0.0, 0.3323, -2.839], ["S", 0.0, 0.7864, -0.561], ["S", 0.5, 0.2864, 0.561], ["S", 0.5, 0.8323, 2.839], ["S", 0.0, 0.323, 3.56]], "relaxed_in": "r²SCAN+rVV10"}, "bulk_crystal": {"cell": {"a": 3.763, "b": 19.235, "c": 6.158}, "sites": [["In", "4a", 0, 0.1667, 0], ["Ga", "4a", 0, 0.3855, 0.0555], ["S", "4a", 0, 0.0646, 0.7064], ["S", "4a", 0, 0.2797, 0.2403], ["S", "4a", 0, 0.3969, 0.6948]], "relaxed_in": "r²SCAN+rVV10", "starting_structure": "a calculated one from the Materials Project"}}, "values": {"exfoliation_energy_meV_per_Å2": 16.3, "exfoliation_energy_meV_per_atom": 38, "layer_band_gap_eV": 2.65, "layer_gap_is_direct": null, "layer_least_direct_gap_eV": 2.68, "layer_least_direct_gap_at": "Γ", "layer_band_gap_hse06_eV": 3.15, "layer_ionisation_energy_eV": 7.12, "layer_electron_affinity_eV": 4.48, "layer_magnetic_order": "none", "layer_thickness_between_outermost_nuclei_Å": 7.12, "layer_strain_when_freed_percent": {"least": -0.3, "greatest": 0.2}, "layer_spacing_in_the_crystal_Å": 9.62, "shortest_contact_between_layers_Å": 3.74}, "ground_state": {"method": "r²SCAN+rVV10", "program": "dft", "energy_above_hull_meV_per_atom": 0, "magnetic_order": "none"}, "notes_on_the_results": {"notes": ["The layer's gap comes out indirect, with its valence top at a point 0.5 of the way from Γ to Y and its conduction bottom at Γ, but by under 0.1 eV, too little for the method to settle.", "In HSE06, by the DFT code, at the same positions and without spin–orbit coupling, the layer's gap is 3.15 eV, direct or nearly so. The crystal's gap in HSE06 is 2.77 eV."]}, "run_times": {"this_property": ["r²SCAN+rVV10 single point, 8 runs (10 atoms): from 12 s (24 k-points, cell with vacuum) to 28 s (72 k-points) on 4 vCPUs, summing to 2.5 min.", "r²SCAN+rVV10 relaxation in a fixed cell, 4 runs (10 atoms, 24 k-points, cell with vacuum): from 29 s (3 steps) to 90 s (4 steps) on 4 vCPUs (AMD EPYC), summing to 3.4 min.", "r²SCAN+rVV10 single point with band energies (10 atoms, 24 k-points, bands at 58 k-points, cell with vacuum): 14 s on 16 vCPUs (AMD EPYC).", "r²SCAN+rVV10 single point with band energies (10 atoms, 24 k-points, bands at 11 k-points, cell with vacuum): 18 s on 4 vCPUs (AMD EPYC).", "HSE06 single point with band energies (10 atoms, 24 k-points, bands at 5 k-points, cell with vacuum): 62 s on 32 vCPUs (AMD EPYC).", "HSE06 single point with band energies (10 atoms, 48 k-points, bands at 4 k-points): 48 s on 16 vCPUs (AMD EPYC).", "Together these used 74 vCPU-minutes."]}}